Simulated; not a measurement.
{"formula": "CaZnPF", "space_group": "P4/nmm", "property": "band gap", "method": {"name": "HSE06, without phonons or spin–orbit coupling, but for the values that name the coupling", "program": "dft", "known_error": "In our tests on 150 semiconductors to which it gave 1 to 4 eV, HSE06 missed the measured gap by 0.3 eV on average, and was up to about 1 eV too narrow in ionic ones."}, "values": {"band_gap_eV": 2.1, "gap_type": "direct", "valence_top_at": "Γ", "conduction_bottom_at": "Γ", "least_direct_gap_eV": 2.1, "band_gap_with_spin_orbit_eV": 2.09}, "structure": {"origin_choice": 2, "cell": {"a": 3.893, "c": 8.638}, "sites": [["Ca", "2c", 0.25, 0.25, 0.3505], ["Zn", "2a", 0.75, 0.25, 0], ["P", "2c", 0.25, 0.25, 0.8267], ["F", "2b", 0.75, 0.25, 0.5]], "relaxed_in": "r²SCAN", "starting_structure": "a calculated one from the Alexandria database"}, "ground_state": {"method": "r²SCAN", "program": "dft", "energy_above_hull_meV_per_atom": 38, "band_gap_eV": 1.56, "magnetic_order": "none"}, "notes_on_the_results": {"notes": ["The gap with spin–orbit coupling is HSE06's, less the 0.01 eV that the coupling takes from the gap in r²SCAN on this structure."]}, "run_times": {"this_property": ["HSE06 single point (8 atoms, 64 k-points): 9 s on 16 vCPUs (AMD EPYC).", "r²SCAN+SOC single point with band energies (8 atoms, 64 k-points, with a search for the band edges over many further k-points): 8 s on 16 vCPUs (AMD EPYC).", "Together these used 4.5 vCPU-minutes.", "Of these, the runs added for a study of the band edges with spin–orbit coupling (methods run: r²SCAN+SOC) used 2.1 vCPU-minutes.", "A calculation may also rest on runs that weren't added for it."]}}